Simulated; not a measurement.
{"formula": "Ag8OF6", "space_group": "R-3", "property": "electric field gradients and quadrupole couplings", "method": {"name": "r²SCAN", "program": "dft", "known_error": "In our tests on 74 crystals, 83 quadrupole couplings of various elements lay typically 10% from the measured ones, and within 25% four times in five, though small ones can be far off."}, "notes": ["The gradients are for atoms at rest. Vzz is the tensor's principal value of largest size. A coupling is the size of eQVzz/h, for the isotope's tabulated quadrupole moment Q (Stone, IAEA, INDC(NDS)-0833, 2021). A site's number counts its element's sites in the structure's order.", "The remaining notes are on the crystal's structure and ground state.", "r²SCAN puts Cu's and Ag's filled d levels too high, so such a compound's gap is typically 1 to 2 eV too narrow, and can close."], "caution": "Some of these results are doubtful; see the notes after them.", "values": {"sites": {"Ag1": {"Vzz_1e21_V_per_m2": 11.1, "asymmetry": 0.0}, "Ag2": {"Vzz_1e21_V_per_m2": -7.78, "asymmetry": 0.33}, "O": {"Vzz_1e21_V_per_m2": 7.62, "asymmetry": 0.0, "Vzz_axis": "along c", "isotope": "17O", "quadrupole_coupling_size_MHz": 4.71, "highest_NQR_line_MHz": 1.41}, "F": {"Vzz_1e21_V_per_m2": 6.15, "asymmetry": 0.61}}}, "structure": {"cell": {"a": 8.66, "c": 10.352}, "sites": [["Ag", "6c", 0, 0, 0.3573], ["Ag", "18f", 0.014, 0.2067, 0.1382], ["O", "3a", 0, 0, 0], ["F", "18f", 0.0169, 0.2708, 0.6132]], "relaxed_in": "r²SCAN", "starting_structure": "a calculated one from the Alexandria database"}, "ground_state": {"method": "r²SCAN", "program": "dft", "energy_above_hull_meV_per_atom": 32, "magnetic_order": "none"}, "notes_on_the_results": {"notes": ["By Löwdin's projections, O's p orbital along the axis of Vzz holds 1.58 electrons, and the two across it 1.75 each on average. These counts move charge from anions to cations, so they compare only between sites with like neighbours, and to about 0.03 electron. In our tests an imbalance of under 0.2 electron followed the gradient poorly.", "At Ag1, Ag2 and F, a coarser mesh of k-points may change the gradient by up to a quarter, or by 0.04 × 10²¹ V/m² where it is small."]}, "run_times": {"this_property": ["r²SCAN single point with electric field gradients, 2 runs (15 atoms): 9 s (432 k-points) and 19 s (864 k-points) on 16 vCPUs (AMD EPYC).", "r²SCAN single point (15 atoms, 432 k-points): 16 s on 16 vCPUs (AMD EPYC).", "Together these used 12 vCPU-minutes."]}}